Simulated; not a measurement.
{"formula": "Sr2Pd2ZnAl", "space_group": "Ibam", "property": "plasma frequency and Fermi velocity", "method": {"name": "r²SCAN", "program": "The DFT code and BoltzTraP2 26.3.1", "known_error": "In our tests on 28 metals, its plasma frequencies missed the measured ones by 13% in the median and were mostly too high, most of all in the magnets Fe and FeSn, at 1.7 and 2.6 times the measured."}, "notes": ["BoltzTraP2 interpolated the bands from 2236 irreducible k-points. The sums over the Fermi surface are at 300 K, without spin–orbit coupling. The plasma frequency is Drude's, unscreened. All electrons are taken to have one mean free path λ, which isn't calculated. Correlations that make electrons heavier are left out."], "structure": {"cell": {"a": 6.168, "b": 15.216, "c": 6.149}, "sites": [["Sr", "8j", 0.2438, 0.1661, 0], ["Pd", "8j", 0.2382, 0.41, 0], ["Zn", "4a", 0, 0, 0.25], ["Al", "4b", 0.5, 0, 0.25]], "relaxed_in": "r²SCAN", "starting_structure": "a calculated one from the Alexandria database"}, "values": {"plasma_frequency_eV": 4.14, "rms_fermi_velocity_1e5_m_per_s": 5.68, "resistivity_times_mean_free_path_1e-16_ohm_m2": 17.7, "lowest_plasma_frequency_eV": 2.14, "highest_plasma_frequency_eV": 4.88, "resistivity_times_mean_free_path_along_best_axis_1e-16_ohm_m2": 12.8, "resistivity_times_mean_free_path_along_worst_axis_1e-16_ohm_m2": 58.7}, "ground_state": {"method": "r²SCAN", "program": "dft", "energy_above_hull_meV_per_atom": 42, "magnetic_order": "none"}, "notes_on_the_results": {"notes": ["The plasma frequency is 4.88 eV along a, 4.79 along c and 2.14 along b, with a root mean square of 4.14. On their own k-mesh, these sums have 0.49 states per eV and atom at the Fermi level.", "The resistivity times λ is 12.8 × 10⁻¹⁶ Ω m² along a, 13.5 along c and 58.7 along b, with a harmonic mean of 17.7."]}, "run_times": {"this_property": ["r²SCAN single point with band energies, 10 runs (12 atoms, 147 k-points): from 10 s (bands at 50 k-points) to 46 s (bands at 1,118 k-points) on 16 vCPUs (AMD EPYC), summing to 5.3 min.", "BoltzTraP2, band interpolation and Boltzmann transport, 5 runs (12 atoms): from 3 s (6 bands, 50 irreducible k-points) to 32 s (7 bands, 2,236 irreducible k-points) on 4 vCPUs (AMD EPYC), summing to 53 s.", "Together these used 88 vCPU-minutes."]}}